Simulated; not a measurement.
{"formula": "Sr2MgH6", "space_group": "P-3m1", "property": "point defect", "of": {"defect": "Sr vacancy"}, "method": {"name": "r²SCAN supercell at one k-point, searched from several starting structures in PBEsol, corrected for its size, and set against HSE06's band edges", "program": "VASP 6.6.1, with our DFT code for the band edges and the permittivity, and pydefect 0.10.1 for the correction"}, "notes": ["Charges from +2 to −2 were calculated, in a supercell of 54 atoms whose images lie 9.5 Å apart. There, at one mean-value k-point, away from Γ, VASP relaxed 29 defect structures with PBEsol, and then, with r²SCAN, the best at each charge that the defect held. A relaxation stops, often at its first step in the second functional, once it is predicted to gain under 4 meV more in the first or 8 meV in the second, and that gain is counted. One that runs out of steps may have up to 50 meV left. The size correction (after Kumagai and Oba) uses a static permittivity of 11.9 to 17.2 by axis.", "Only the nearest neighbours are listed, so longer bonds may be left out.", "The remaining notes are on the crystal's structure and ground state.", "The gap in r²SCAN is typically 20 to 30% too narrow, by our tests."], "caution": "Some of these results are doubtful; see the notes after them.", "structure": {"cell": {"a": 5.471, "c": 4.187}, "sites": [["Sr", "2d", "1/3", "2/3", 0.2636], ["Mg", "1a", 0, 0, 0], ["H", "6i", 0.1767, 0.8233, 0.7652]], "relaxed_in": "r²SCAN", "starting_structure": "a calculated one from the Materials Project"}, "values": {"stable_charges": null, "transition_levels": null, "formation_energy_with_fermi_level_at_valence_band_top_eV": null, "formation_energy_with_fermi_level_in_mid_gap_eV": null}, "ground_state": {"method": "r²SCAN", "program": "our DFT code", "energy_above_hull_meV_per_atom": 5, "magnetic_order": "none"}, "notes_on_the_results": {"notes": ["The band edges are HSE06's, by our DFT code, 3.7 eV apart. Aligned by the mean electrostatic potential, HSE06's valence-band top lies 0.38 eV below r²SCAN's, and its conduction-band bottom 0.06 eV above r²SCAN's, whose gap is 3.28 eV with the supercell's settings. Unless it is said below, a deep level stays put while those edges move, so its depth changes by that edge's shift.", "The defect's levels aren't settled, since at a charge of +2 the whole cell rearranged. Started from the same rearrangement, the perfect supercell gains nothing that matters in PBEsol, so the rearrangement is the defect's own, and reaches too far for this cell.", "The study goes on without counting those runs of the defect, so none of the numbers below is settled. As the Fermi level rises through the gap, the defect's charge goes from +2 to 0, then −2. (+2/0) lies 1.45 eV above the valence-band top and 2.27 eV below the conduction-band bottom. It takes more than one electron at once (negative U), and there the charge +1 lies 1.48 eV higher. (0/−2) lies 1.94 eV above the valence-band top and 1.79 eV below the conduction-band bottom. It takes more than one electron at once (negative U), and there the charge −1 lies 1.17 eV higher.", "At a charge of −2, its 12 nearest H (at first 2.56 to 2.74 Å away) move about 0.15 Å outwards. At a charge of 0, one H atom nearby moves 2.5 Å, into the empty site, and then has 1 H at 0.75 Å, while 2 other H atoms move 2.3 Å towards the site. At a charge of +2, one H atom nearby moves 3.2 Å, into the empty site, and then has 1 H at 0.77 Å, while 4 other H atoms move 2.2 to 2.7 Å towards the site, and 4 atoms have between them formed 2 H–H bonds of 0.76 Å.", "Formation energy, not settled: 2.47 eV with the Fermi level in mid-gap (−0.44 eV at the valence-band top and −1.10 eV at the conduction-band bottom), with a chemical potential, counted from the element at 0 K, of −1.05 eV for Sr, in equilibrium with elemental Mg, solid SrH₂ from the Materials Project and solid SrMgH₄ from the Materials Project. By these energies the crystal can't form from H₂ at 1000 K and 1 bar (−0.71 eV for H), so, of the growths that its competing phases allow, the one that needs the least of that gas is taken, whether or not it is the best. Where the energy is below zero, the defect would form until it had moved the Fermi level. These energies put the crystal 5 meV per atom above its competing phases of other formulas, which is within the functional's error, so it is taken as level with them, which narrows the chemical potentials' range or fixes them.", "At a charge of +2 and 0 at least one starting structure didn't settle, or rearranged the whole cell, and is left out. At a charge of 0 or above, the vacancy's holes can bond the anions around it in many ways. So further starting structures brought those anions together, or moved one towards the empty site. The most promising new structures, if any, were also relaxed in r²SCAN, and count where it finds them clearly lower. A still lower one isn't ruled out.", "These further numbers aren't settled. Another state at a charge of +2 isn't counted, since the whole cell rearranged. If it is counted, then by r²SCAN's own states, at +2, +1, 0, −1 and −2, (+2/0) lies 1.83 eV above the valence-band top."], "on_the_method": {"known_error": "This sort of defect wasn't checked systematically, but donors' levels deeper than 0.1 eV were 0.4 eV from measured ones on average, and anion vacancies' 0.6 eV; formation energies were 0.5 eV off for Schottky and Frenkel pairs, nearly all in halides, and a like calculation of neutral oxygen vacancies was 0.8 eV off."}}, "run_times": {"this_property": ["Our DFT code, r²SCAN single point (9 atoms, 150 k-points): 7 s on 4 vCPUs (Intel Xeon).", "Our DFT code, HSE06 single point with band energies (9 atoms, 60 k-points, bands at 2 k-points): 7 s on 16 vCPUs (Intel Xeon).", "Our DFT code, r²SCAN single point with band energies (9 atoms, 189 k-points, bands at 4 k-points): 6 s on 4 vCPUs (Intel Xeon).", "Our DFT code, r²SCAN DFPT Γ-point phonons, permittivity and Born charges with their ground state (9 atoms, 150 k-points, further k-points of its own for the field's response): 10 s on 16 vCPUs (AMD EPYC).", "pydefect, finite-size charge corrections, 35 runs: 1 to 4 s each on 4 vCPUs, summing to 74 s.", "Its runs, timed or not, include those on the perfect crystal, and any on an element, but not those behind its hull of competing phases."]}}